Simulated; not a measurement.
{"formula": "ZrSiO4", "space_group": "I4_1/amd", "property": "a dopant's or impurity's charge states, levels and formation energy", "of": {"defect": "V on Si's site"}, "series": ["Guests on Si's site in ZrSiO4 (I4_1/amd)", "V on Si's site in different crystals"], "results": {"r²SCAN": {"method": {"name": "r²SCAN supercell at one k-point, searched from several starting structures in PBEsol, corrected for its size, and set against HSE06's band edges, with the energies of the states that are stable or nearly so from a larger supercell of 252 atoms", "program": "VASP 6.6.1 for the supercells and the alignment of the band edges, and our DFT code for the host's permittivities, gap in HSE06 and competing phases, with our own scripts for the search, the relaxations and the size correction", "known_error": "As it's run here, against 45 measured levels of 3d metals on a site (19 in Si or Ge), this method was 0.21 eV off on average, or 17% of the gap (101% at worst), and mostly too high, where guessing mid-gap is 24% off. Any that it didn't find in the gap (8) count as at its edge. That missed our pass mark, since it often mistook the change from one guest to another. As it's run here, 30 levels of 3d metals were 0.19 eV from measured ones on average, or 22% of their mean depth, and mostly too high. Any that it didn't find in the gap (1) count as at its edge. The tests of the method as it's run here weren't blind: the calculation, and our rules for which values count, were refined after results on those cases had been seen, though nothing was fitted to them. With earlier builds and no larger supercell, a blind test passed our mark on 28 levels of Ti to Cu, nearly all in tetrahedral semiconductors, whose depths were 0.18 eV from measured ones on average (21% of the mean depth), though both in gaps of over 3.5 eV were 0.8 eV too high. Formation energies were checked only for 8 interstitial 3d metals in Si, and were 0.43 eV (16%) from measured ones on average, and mostly too low.", "formation_energies": "They are VASP's, all lowered by 0.27 eV, which is our DFT code's difference from it on single points at a charge of +1, each with its own elements. That is because VASP's PAW files here are lighter. At a charge of −2 the shifted energy still lies about 0.12 eV below our DFT code's."}, "values": {"host_band_gap_in_HSE06_eV": 6.45, "stable_charges": [1, 0, -1, -2], "further_charges_may_be_stable": true, "transition_levels": [{"charges": "+1/0", "above_valence_band_eV": 3.56, "below_conduction_band_eV": 2.89}, {"charges": "0/-1", "above_valence_band_eV": 4.35, "below_conduction_band_eV": 2.1}, {"charges": "-1/-2", "above_valence_band_eV": 6.29, "below_conduction_band_eV": 0.16}], "formation_energy_with_fermi_level_at_valence_band_top_eV": {"+1": -2.81, "0": 0.75, "-1": 5.1, "-2": 11.39}, "formation_energy_with_fermi_level_in_mid_gap_eV": 0.42, "growth_for_these_energies": {"favours_the_defect": "most", "chemical_potentials_from_elements_at_0_K_eV": {"V": -4.28, "Si": -5.65}, "in_equilibrium_with": ["solid VO₂ (structure from our own calculations)", "solid ZrO₂ from the Materials Project"]}, "unpaired_electrons": {"+1": 0, "0": 1, "-1": 2, "-2": 3}}, "bader_charges": {"method": "Bader's partition of r²SCAN's density in our DFT code, on VASP's structures and spins, in units of e. They are usually much smaller than formal charges.", "by_the_cell's_charge": {"+1": {"guest": 2.28, "atom_that_it_replaces": 3.32, "nearest_neighbours": [{"element": "O", "count": 4, "mean_charge": -1.1, "in_the_perfect_crystal": -1.52}]}, "0": {"guest": 2.1, "atom_that_it_replaces": 3.32, "nearest_neighbours": [{"element": "O", "count": 4, "mean_charge": -1.19, "in_the_perfect_crystal": -1.52}]}, "−1": {"guest": 1.86, "atom_that_it_replaces": 3.32, "nearest_neighbours": [{"element": "O", "count": 4, "mean_charge": -1.26, "in_the_perfect_crystal": -1.52}]}, "−2": {"guest": 1.63, "atom_that_it_replaces": 3.32, "nearest_neighbours": [{"element": "O", "count": 4, "mean_charge": -1.28, "in_the_perfect_crystal": -1.52}]}}}, "second_code": {"method": "Our DFT code repeated the stable states in r²SCAN as single points on VASP's structures and spins, with its own PAW files and its own energies of the elements. It then searched each for a lower electronic state, with the spin free and the atoms held. The structures, the band edges, any change in a larger supercell and any hydrogen-like estimate are taken from the first calculation, so those aren't checked.", "levels_above_valence_band": {"(+1/0)": {"VASP_eV": 3.56, "dft_eV": 3.62, "difference_as_percent_of_the_gap": 1.1}, "(0/−1)": {"VASP_eV": 4.35, "dft_eV": 4.39, "difference_as_percent_of_the_gap": 0.7}, "(−1/−2)": {"VASP_eV": 6.29, "dft_eV": 6.3, "difference_as_percent_of_the_gap": 0.2}}, "formation_energy_from_the_elements_in_mid_gap": {"dft_eV": 1.78, "difference_as_percent": -13.2}, "search_by_charge": {"+1": "It found no state more than 0.05 eV lower.", "0": "It found no state more than 0.05 eV lower.", "−1": "It found no state more than 0.05 eV lower.", "−2": "It found no state more than 0.05 eV lower."}}, "g0w0": {"method": "Our DFT code ran G₀W₀ from r²SCAN, without spin–orbit coupling, on the host's own cell, with a k-mesh of 3×3×3, and on the defect's closed shells, with the supercell's 96 sites and one k-point. A closed shell's quasiparticle gives the level with the atoms held, and our own code corrects that for the cell's size, taking its charge as a point. VASP's energy of the relaxation that follows is added where an electron leaves, and subtracted where one arrives. A level that takes several electrons at once is the mean of its steps. These levels weren't converged in the cell's size or checked against measurements, and a d or f level can depend strongly on the functional from which G₀W₀ starts.", "host's_gap_eV": 7.19, "levels": {"(+1/0)": {"r²SCAN's_level_as_percent_of_HSE06's_gap": 55, "G₀W₀'s_level_above_its_valence_band_eV": 3.67, "as_percent_of_its_gap": 51, "steps": [{"from_charge": 1, "to_charge": 0, "G₀W₀'s_level_with_the_atoms_held_eV": 4.76, "r²SCAN's_relaxation_energy_eV": 1.08}]}}}}, "HSE06": {"method": {"name": "HSE06 supercell at one k-point, with the atoms relaxed from where r²SCAN left them after a search in PBEsol, and corrected for its size, with r²SCAN's changes of energy in a larger supercell of 252 atoms", "program": "Our DFT code, after the semilocal runs in VASP 6.6.1, with our own scripts for the search, the relaxations and the size correction", "known_error": "As it's run here, against 45 measured levels of 3d metals on a site (19 in Si or Ge), this method was 0.18 eV off on average, or 16% of the gap (101% at worst), where guessing mid-gap is 24% off. Any that it didn't find in the gap (7) count as at its edge. That missed our pass mark, since it often mistook the change from one guest to another. As it's run here, 30 levels of 3d metals were 0.18 eV from measured ones on average, or 21% of their mean depth. Any that it didn't find in the gap (5) count as at its edge. The tests of the method as it's run here weren't blind: the calculation, and our rules for which values count, were refined after results on those cases had been seen, though nothing was fitted to them."}, "values": {"host_band_gap_eV": 6.46, "stable_charges": [1, 0, -1, -2], "transition_levels": [{"charges": "+1/0", "above_valence_band_eV": 3.19, "below_conduction_band_eV": 3.27}, {"charges": "0/-1", "above_valence_band_eV": 4.12, "below_conduction_band_eV": 2.34}, {"charges": "-1/-2", "above_valence_band_eV": 6.29, "below_conduction_band_eV": 0.17}]}}, "DD-RSH-CAM": {"method": {"name": "DD-RSH-CAM supercell at one k-point, with the atoms relaxed from where r²SCAN left them after a search in PBEsol, and corrected for its size, with r²SCAN's changes of energy in a larger supercell of 252 atoms", "program": "Our DFT code, after the semilocal runs in VASP 6.6.1, with our own scripts for the search, the relaxations and the size correction", "known_error": "As it's run here, against 42 measured levels of 3d metals on a site (19 in Si or Ge), this method was 0.23 eV off on average, or 19% of the gap (89% at worst), where guessing mid-gap is 24% off. Any that it didn't find in the gap (7) count as at its edge. That missed our pass mark, since it often mistook the change from one guest to another. It gave no value for 3 more. As it's run here, 27 levels of 3d metals were 0.44 eV from measured ones on average, or 51% of their mean depth. We count that as a miss. Any that it didn't find in the gap (7) count as at its edge. It gave no value for 3 more, which may be the harder ones. The tests of the method as it's run here weren't blind: the calculation, and our rules for which values count, were refined after results on those cases had been seen, though nothing was fitted to them."}, "values": {"host_band_gap_eV": 8.0, "stable_charges": [1, 0, -1, -2, -3], "transition_levels": [{"charges": "+1/0", "above_valence_band_eV": 3.51, "below_conduction_band_eV": 4.48}, {"charges": "0/-1", "above_valence_band_eV": 4.52, "below_conduction_band_eV": 3.48}, {"charges": "-1/-2", "above_valence_band_eV": 7.25, "below_conduction_band_eV": 0.74}, {"charges": "-2/-3", "above_valence_band_eV": 7.59, "below_conduction_band_eV": 0.41}], "capture_of_a_carrier": {"charge_before": 1, "captures": "electron", "zero_phonon_line_eV": 4.48, "relaxation_energy_eV": 1.37, "mean_phonon_energy_meV": 107, "huang_rhys_factor": 12.8, "classical_barrier_to_nonradiative_capture_eV": 1.77, "emission_peak_if_radiative_eV": 3.11, "emission_width_at_300_K_eV": 0.92}}}}, "formation_energy_from_the_elements_in_mid_gap": {"about": "The guest comes from its element at 0 K, and any atom that it replaces returns to its own, so no compound limits their chemical potentials. The Fermi level is in the middle of HSE06's gap, and each method has its own lowest charge there. The elements have r²SCAN's structures and magnetic orders in each method, but for weak moments and moves worth under 0.05 eV, and any change that r²SCAN found in a larger supercell is added in each. Unless it's noted otherwise, the r²SCAN and rev-vdW-DF2 values are VASP's, shifted by our DFT code's difference from it on single points in r²SCAN. The HSE06 value comes from the same code and supercells as its levels, with no dispersion forces. The rev-vdW-DF2 value comes from single points in VASP on r²SCAN's structures and spins, at each charge within 0.5 eV of the lowest in r²SCAN. HSE06's and rev-vdW-DF2's formation energies haven't been checked against measurements. The charge in mid-gap is +1 in r²SCAN, 0 in HSE06, +1 in rev-vdW-DF2. HSE06's value rests on elemental V, and a hybrid is poorly suited to a metal with partly filled d bands. The shift of VASP's values is 0.27 eV downwards.", "r²SCAN": {"program": "VASP, shifted towards our DFT code", "charge": 1, "energy_eV": 1.78}, "HSE06": {"program": "our DFT code", "charge": 0, "energy_eV": 1.69, "by_charge_with_fermi_level_at_valence_band_top_eV": {"+1": -1.5, "0": 1.69, "−1": 5.81, "−2": 12.1}}, "rev-vdW-DF2": {"program": "VASP, shifted towards our DFT code", "charge": 1, "energy_eV": 1.71}, "agreement": {"on_the_sign": "they agree", "spread_eV": 0.09, "spread_as_percent_of_the_mean_size": 5}}, "explaining_quantities": {"about": "These are for the first supercell, and the charges that came out stable, except those whose energy is only an estimate. Each functional relaxes from the last one's structure, and stops once it's predicted to gain under 8 meV more (16 in r²SCAN, after its first step), so distances may be a few hundredths of an Å off its own minimum, or still the last one's. One k-point can split bonds that should be equal, by as much as 6% for a soft centre in a narrow gap, and so a splitting of that size doesn't show a real distortion. A guest's move off its site may be false too. Orbitals are Kohn–Sham ones at the supercell's one k-point, which misses the band edges, and count from that functional's own valence-band top with no correction for the cell's charge, so they aren't transition levels. The nearest atoms needn't all be bonded.", "host_band_edges_on_r²SCAN's_structure_with_the_mean_potentials_aligned": {"r²SCAN": {"valence_band_top_eV": 0.0, "conduction_band_bottom_eV": 5.23}, "HSE06": {"valence_band_top_eV": -0.82, "conduction_band_bottom_eV": 5.63}}, "host_static_permittivity_in_r²SCAN_principal_values": [11.9, 12.6, 12.6], "r²SCAN": {"moments_and_shares": "within VASP's atomic spheres", "nearest_atoms_of_the_replaced_atom_Å": {"O": [1.62, 1.62, 1.62, 1.62]}, "by_charge": {"+1": {"nearest_atoms_Å": {"O": [1.7, 1.7, 1.7, 1.7]}, "guest_off_its_site_Å": 0.0, "largest_move_of_a_host_atom_Å": 0.08, "the_cell's_moment_μB": 0, "highest_filled_orbital": {"eV": -0.04, "percent_on_the_guest": 0}, "lowest_empty_orbital": {"eV": 3.06, "percent_on_the_guest": 76}}, "0": {"nearest_atoms_Å": {"O": [1.76, 1.76, 1.76, 1.76]}, "guest_off_its_site_Å": 0.0, "largest_move_of_a_host_atom_Å": 0.17, "the_cell's_moment_μB": 1, "moment_on_the_guest_μB": 0.89, "highest_filled_orbital": {"eV": 2.68, "percent_on_the_guest": 77}, "lowest_empty_orbital": {"eV": 3.38, "percent_on_the_guest": 78}}, "-1": {"nearest_atoms_Å": {"O": [1.83, 1.83, 1.83, 1.83]}, "guest_off_its_site_Å": 0.0, "largest_move_of_a_host_atom_Å": 0.23, "the_cell's_moment_μB": 2, "moment_on_the_guest_μB": 1.72, "highest_filled_orbital": {"eV": 3.41, "percent_on_the_guest": 81}, "lowest_empty_orbital": {"eV": 5.04, "percent_on_the_guest": 68}}, "-2": {"nearest_atoms_Å": {"O": [1.87, 1.87, 1.87, 1.87]}, "guest_off_its_site_Å": 0.01, "largest_move_of_a_host_atom_Å": 0.29, "the_cell's_moment_μB": 3, "moment_on_the_guest_μB": 2.21, "highest_filled_orbital": {"eV": 5.06, "percent_on_the_guest": 64}, "lowest_empty_orbital": {"eV": 5.29, "percent_on_the_guest": 13}}}}, "HSE06": {"moments_and_shares": "Hirshfeld's and Voronoi's, in our DFT code", "nearest_atoms_of_the_replaced_atom_Å": {"O": [1.62, 1.62, 1.62, 1.62]}, "by_charge": {"+1": {"nearest_atoms_Å": {"O": [1.68, 1.68, 1.68, 1.68]}, "guest_off_its_site_Å": 0.0, "largest_move_of_a_host_atom_Å": 0.08, "the_cell's_moment_μB": 0, "highest_filled_orbital": {"eV": -0.04, "percent_on_the_guest": 0}, "lowest_empty_orbital": {"eV": 4.46, "percent_on_the_guest": 63}}, "0": {"nearest_atoms_Å": {"O": [1.74, 1.74, 1.74, 1.75]}, "guest_off_its_site_Å": 0.0, "largest_move_of_a_host_atom_Å": 0.15, "the_cell's_moment_μB": 1, "moment_on_the_guest_μB": 0.86, "highest_filled_orbital": {"eV": 2.21, "percent_on_the_guest": 62}, "lowest_empty_orbital": {"eV": 5.07, "percent_on_the_guest": 66}}, "-1": {"nearest_atoms_Å": {"O": [1.82, 1.82, 1.82, 1.82]}, "guest_off_its_site_Å": 0.0, "largest_move_of_a_host_atom_Å": 0.22, "the_cell's_moment_μB": 2, "moment_on_the_guest_μB": 1.7, "highest_filled_orbital": {"eV": 3.07, "percent_on_the_guest": 71}, "lowest_empty_orbital": {"eV": 6.45, "percent_on_the_guest": 8}}, "-2": {"nearest_atoms_Å": {"O": [1.89, 1.89, 1.9, 1.9]}, "guest_off_its_site_Å": 0.01, "largest_move_of_a_host_atom_Å": 0.32, "the_cell's_moment_μB": 3, "moment_on_the_guest_μB": 2.44, "highest_filled_orbital": {"eV": 5.15, "percent_on_the_guest": 72}, "lowest_empty_orbital": {"eV": 6.46, "percent_on_the_guest": 0}}}}, "DD-RSH-CAM": {"moments_and_shares": "Hirshfeld's and Voronoi's, in our DFT code", "nearest_atoms_of_the_replaced_atom_Å": {"O": [1.62, 1.62, 1.62, 1.62]}, "by_charge": {"+1": {"nearest_atoms_Å": {"O": [1.67, 1.67, 1.67, 1.67]}, "guest_off_its_site_Å": 0.0, "largest_move_of_a_host_atom_Å": 0.07, "the_cell's_moment_μB": 0, "highest_filled_orbital": {"eV": -0.04, "percent_on_the_guest": 0}, "lowest_empty_orbital": {"eV": 6.29, "percent_on_the_guest": 62}}, "0": {"nearest_atoms_Å": {"O": [1.75, 1.75, 1.75, 1.75]}, "guest_off_its_site_Å": 0.0, "largest_move_of_a_host_atom_Å": 0.15, "the_cell's_moment_μB": 1, "moment_on_the_guest_μB": 0.9, "highest_filled_orbital": {"eV": 1.26, "percent_on_the_guest": 45}, "lowest_empty_orbital": {"eV": 6.75, "percent_on_the_guest": 68}}, "-1": {"nearest_atoms_Å": {"O": [1.83, 1.83, 1.83, 1.83]}, "guest_off_its_site_Å": 0.0, "largest_move_of_a_host_atom_Å": 0.23, "the_cell's_moment_μB": 2, "moment_on_the_guest_μB": 1.76, "highest_filled_orbital": {"eV": 2.05, "percent_on_the_guest": 66}, "lowest_empty_orbital": {"eV": 8.0, "percent_on_the_guest": 2}}, "-2": {"nearest_atoms_Å": {"O": [1.92, 1.92, 1.92, 1.92]}, "guest_off_its_site_Å": 0.01, "largest_move_of_a_host_atom_Å": 0.35, "the_cell's_moment_μB": 3, "moment_on_the_guest_μB": 2.58, "highest_filled_orbital": {"eV": 4.85, "percent_on_the_guest": 75}, "lowest_empty_orbital": {"eV": 8.0, "percent_on_the_guest": 0}}, "-3": {"nearest_atoms_Å": {"O": [1.91, 1.91, 1.92, 1.92]}, "guest_off_its_site_Å": 0.03, "largest_move_of_a_host_atom_Å": 0.36, "the_cell's_moment_μB": 4, "moment_on_the_guest_μB": 2.57, "highest_filled_orbital": {"eV": 5.95, "percent_on_the_guest": 0}, "lowest_empty_orbital": {"eV": 8.03, "percent_on_the_guest": 0}}}}}, "structure": {"host": {"relaxed_in": "r²SCAN", "relaxed_by": "our DFT code", "origin_choice": 2, "cell": {"a": 6.623, "c": 5.988}, "sites": [["Zr", "4a", 0, 0.75, 0.125], ["Si", "4b", 0, 0.25, 0.375], ["O", "16h", 0, 0.066, 0.1958]], "starting_structure": "a measured one from the Crystallography Open Database"}, "defect_in_r²SCAN": {"supercell_vectors_Å": [[6.623, -6.623, 5.988], [6.623, 6.623, 5.988], [-6.623, -6.623, 5.988]], "the_16_nearest_atoms_from_the_guest_by_charge_Å": {"+1": [["O", 0.0, 1.28, -1.11], ["O", -1.28, 0.0, 1.12], ["O", 1.28, -0.01, 1.12], ["O", 0.0, -1.28, -1.12], ["Zr", 0.0, 0.0, -3.07], ["Zr", 0.0, 0.0, 3.07], ["O", 0.0, 2.06, 2.55], ["O", 2.06, 0.0, -2.55], ["O", -2.07, 0.0, -2.55], ["O", 0.0, -2.07, 2.55], ["O", 1.22, -3.3, 0.42], ["O", 3.31, 1.22, -0.42], ["O", -3.31, 1.22, -0.42], ["O", -3.31, -1.22, -0.42], ["O", -1.22, -3.31, 0.42], ["O", 3.31, -1.22, -0.42]], "0": [["O", 0.09, -1.29, -1.2], ["O", -1.29, 0.09, 1.2], ["O", -0.08, 1.29, -1.2], ["O", 1.29, -0.09, 1.2], ["Zr", 0.0, 0.0, -3.03], ["Zr", 0.0, 0.0, 3.04], ["O", -2.09, -0.02, -2.57], ["O", 2.09, 0.02, -2.57], ["O", -0.02, -2.09, 2.57], ["O", 0.02, 2.09, 2.57], ["O", 3.29, 1.21, -0.41], ["O", -3.29, -1.21, -0.41], ["O", -1.21, -3.29, 0.41], ["O", 1.21, 3.29, 0.42], ["O", -3.31, 1.22, -0.43], ["O", 1.22, -3.31, 0.43]], "-1": [["O", -1.31, 0.0, 1.28], ["O", 0.0, -1.31, -1.28], ["O", 0.0, 1.31, -1.28], ["O", 1.31, 0.0, 1.28], ["Zr", 0.0, 0.0, -3.02], ["Zr", 0.0, 0.0, 3.02], ["O", 0.0, 2.11, 2.58], ["O", 2.11, 0.0, -2.59], ["O", 0.0, -2.11, 2.59], ["O", -2.11, 0.0, -2.59], ["O", 3.29, 1.22, -0.42], ["O", 1.22, -3.29, 0.42], ["O", -3.29, 1.22, -0.42], ["O", 3.29, -1.22, -0.42], ["O", -3.29, -1.22, -0.42], ["O", -1.22, -3.29, 0.42]], "-2": [["O", 0.01, -1.3, -1.34], ["O", -1.3, 0.02, 1.34], ["O", 1.31, 0.01, 1.34], ["O", 0.01, 1.31, -1.33], ["Zr", 0.01, 0.01, 3.02], ["Zr", 0.0, 0.01, -3.02], ["O", 0.0, -2.11, 2.6], ["O", -2.11, 0.01, -2.6], ["O", 2.12, 0.01, -2.6], ["O", 0.0, 2.13, 2.6], ["O", -1.21, -3.27, 0.42], ["O", 1.22, -3.27, 0.42], ["O", -3.27, -1.21, -0.42], ["O", -3.28, 1.23, -0.42], ["O", 3.28, -1.21, -0.43], ["O", 3.28, 1.23, -0.42]]}}}, "notes": {"on all the methods": ["Charges from +1 to −3 were calculated, in a supercell of 96 atoms whose images lie 11.1 Å apart. There, at one mean-value k-point, away from Γ, VASP relaxed 47 defect structures with PBEsol, and then, with r²SCAN, the best at each charge that the defect held. A relaxation stops, often at its first step in the second functional, once it is predicted to gain under 4 meV more in the first or 8 meV in the second (16 after its first step), and that gain is counted. One that runs out of steps may have up to 50 meV left. The size correction (after Kumagai and Oba) uses a static permittivity of 11.9 to 12.6 by axis. Of the structures in PBEsol, 24 began from random distortions, at charges of +1, 0, −1 and −2. Where PBEsol left other forms near the best there, the lowest few were relaxed in r²SCAN too. That stage found no clearly lower state that is counted.", "Only the nearest neighbours are listed, so longer bonds may be left out.", "Every value leaves out spin–orbit coupling, which in r²SCAN hardly changes the host's gap.", "The host was relaxed with its symmetry kept. On a coarser k-mesh that both codes took, VASP's gap with the supercell's PAW files differs from our DFT code's in HSE06 by +0.007 eV (+0.1%), and in DD-RSH-CAM by +0.024 eV (+0.3%).", "DD-RSH-CAM's share of exact exchange comes from the electronic permittivity in r²SCAN, and wasn't made self-consistent. Fitted to the screening in the random-phase approximation on r²SCAN's bands, its inverse range is 1.47 Å⁻¹.", "The search can still miss a lower structure. In 91 settled defects of a random sample, twelve further random starting structures at each charge that they held lowered the least energy at some Fermi level by over 0.1 eV in 11, in r²SCAN's first supercell. The median of those falls was 0.4 eV (17% of the gap), and the largest 1.9 eV. Counting unstable charges too, 27 of 424 states fell by over 0.1 eV. This record's values include no such further random structures.", "To scale any error here, 0.1 eV is 1.6% of this crystal's gap in HSE06. The tests and other runs of ours that the methods' notes cite mostly used earlier builds of the programs."], "on r²SCAN": ["At a charge of −3, HSE06's search found another spin lower, by up to 1.99 eV. That may not have been run or counted in r²SCAN, so its energy there may be too high, and a level wrong or missing.", "Aligned by the mean electrostatic potential, HSE06's valence-band top lies 0.82 eV below r²SCAN's, and its conduction-band bottom 0.40 eV above r²SCAN's, whose gap is 5.23 eV with the supercell's settings. Unless it is said below, a deep level stays put while those edges move, so its depth changes by that edge's shift.", "With r²SCAN, VASP also relaxed the states that are stable or nearly so in a larger supercell, of 252 atoms whose images lie 14.5 Å apart, and corrected them likewise. That changed their energies by 0.00 eV at +1, −0.01 eV at 0, 0.00 eV at −1 and +0.02 eV at −2. The results include those changes, while the structures and the relaxation that follows a capture are the first cell's. Any other charge takes the change of the nearest one that was repeated. Counting from the valence-band top, the first cell alone gave (+1/0) at 3.56 eV; (0/−1) at 4.34 eV; (−1/−2) at 6.27 eV.", "At a charge of +1, it has 4 O at 1.70 Å, where Si had 4 O at 1.62 Å. At a charge of 0, with one unpaired electron and 94% of the atoms' spin on one V, it has 4 O at 1.76 Å, where Si had 4 O at 1.62 Å. At a charge of −1, with two unpaired electrons and 94% of the atoms' spin on one V, it has 4 O at 1.83 Å, where Si had 4 O at 1.62 Å. At a charge of −2, with three unpaired electrons and 82% of the atoms' spin on one V, it has 4 O at 1.87 Å, where Si had 4 O at 1.62 Å.", "Of that relaxation, 0.35 eV is the correction for the cell's size, mostly for the ions' polarisation beyond it. The motion and its forces are only those within the cell. By the forces that set off that motion, the phonons' mean energy is 91 meV, and so the Huang–Rhys factor is 12. That makes the band 0.75 eV wide at half its height in the cold, and 0.78 eV at 300 K. The two states' parabolas cross 1.3 eV up, which is the classical barrier to capture without light. Any error in HSE06's gap passes into these energies. Stiff modes rule the phonons' mean energy, so the Huang–Rhys factor is a lower bound. This isn't the light of a transition within V's own d or f shells, which wasn't calculated. The hole is taken from its band's edge, though by this method it first traps itself in this crystal, by 0.32 eV, which would lower the zero-phonon line by as much. In our tests of an earlier version of this method in GaN, emission peaks were 0.15 to 0.9 eV too low, or 4 to 26% of its gap.", "Where V has a partly filled d or f shell, its levels are less sure, since r²SCAN misplaces such a shell. At a charge of −3 a state with four unpaired electrons lay lowest in PBEsol, but had some of its charge in a band. So the one that was kept, with no unpaired electrons, may be an excited state, and that charge more stable than it seems. That near the conduction-band bottom, and at so high a charge, (−1/−2) may not lie in the gap at all, given the error of the correction for the cell's size.", "No formation energy is given at a charge of −3, where the spin that lay lowest in PBEsol had some of its charge in a band, so that the one that was kept may be an excited state.", "O₂ is taken as no richer than at 1000 K and 1 bar, and all else is at 0 K. With the Fermi level less than 2.81 eV above the valence-band top, or less than 1.35 eV below the conduction-band bottom, its energy is below zero, so it would form until it had pushed the Fermi level back.", "The level (−1/−2) lies inside r²SCAN's own conduction band, and would leave the gap if it moved with that edge to HSE06's. By this method, the last electron at a charge of −2 is bound hardly more deeply, if at all, than one that traps itself in the perfect crystal, which gains 0.57 eV with its self-interaction avoided. So it may belong or pass to the host, and that charge may not be stable. HSE06 often makes so wide a gap too narrow, by a few tenths of an eV or, in the widest, by over 2 eV, so levels may lie further from one edge or both than is given, and one just inside the true gap may be missed. The edges' error also passes into the formation energies of charged states, and of those with a shallow or localised carrier.", "The chemical potentials rest on energies at 0 K in r²SCAN, by our DFT code, of the elements, the host and any competing phases, each relaxed within its symmetry and searched for lower magnetic states in small cells. Those phases were picked from lists of known and predicted crystals by earlier calculations and learned potentials' estimates, so one may have been missed. Unmeasured cells that seem to be only the host with a little of the guest weren't counted.", "The formation energy depends only on the difference between the two chemical potentials, and other pairs may give the same."], "on HSE06": ["Our DFT code then relaxed the perfect cell and six of the defect's structures in HSE06, on the same lattice. The perfect cell's atoms moved by up to 0.01 Å, which gained 0.01 eV, and the defect's structures were given the same moves beforehand. The valence-band top and the gap of 6.46 eV are HSE06's by our DFT code for the crystal's own cell, whose atoms were relaxed likewise, but on a k-mesh and with its symmetry kept. That widened the gap by 0.01 eV.", "At each structure's end our DFT code searched for a lower electronic state, with the net spin free. The atoms were held in that search, so it can miss a state that is lower only once they have moved. At a charge of −3 the state that counts is that search's, with two unpaired electrons, and lies 1.99 eV below the state with no net spin from which the search began, which is part of its gain on relaxing.", "With r²SCAN, VASP also relaxed the states that are stable or nearly so in a larger supercell, of 252 atoms whose images lie 14.5 Å apart, and corrected them likewise. That changed their energies by 0.00 eV at +1, −0.01 eV at 0, 0.00 eV at −1 and +0.02 eV at −2. HSE06 wasn't run in that cell, and its energies at those charges are given the same changes. Any other charge takes the change of the nearest one that was repeated.", "At a charge of +1, it has 4 O at 1.68 Å, where Si had 4 O at 1.62 Å. At a charge of 0, with one unpaired electron and 87% of the atoms' spin on one V, it has 4 O at 1.74 Å, where Si had 4 O at 1.62 Å. At a charge of −1, with two unpaired electrons and 86% of the atoms' spin on one V, it has 4 O at 1.82 Å, where Si had 4 O at 1.62 Å. At a charge of −2, with three unpaired electrons and 82% of the atoms' spin on one V, it has 4 O at 1.90 Å, where Si had 4 O at 1.62 Å.", "The defect's own relaxation in HSE06 gained 0.05 eV at +1, 0.03 eV at 0, 0.01 eV at −1, 0.09 eV at −2 and 2.02 eV at −3.", "Of that relaxation, 0.34 eV is the correction for the cell's size, mostly for the ions' polarisation beyond it. The motion and its forces are only those within the cell. By the forces that set off that motion, the phonons' mean energy is 98 meV, and so the Huang–Rhys factor is 11. That makes the band 0.77 eV wide at half its height in the cold, and 0.79 eV at 300 K. The two states' parabolas cross 1.1 eV up, which is the classical barrier to capture without light. Any error in HSE06's gap passes into these energies. Stiff modes rule the phonons' mean energy, so the Huang–Rhys factor is a lower bound. This isn't the light of a transition within V's own d or f shells, which wasn't calculated. This hybrid's light, as it's calculated here, wasn't checked against measurement.", "Where V has a partly filled d or f shell, its levels are less sure, since its starting structures and spins come from semilocal functionals, and a hybrid too can misplace such a shell. That near the conduction-band bottom, and at so high a charge, (−1/−2) may not lie in the gap at all, given the error of the correction for the cell's size.", "These further numbers aren't settled. Another state at a charge of −3 isn't counted, since a carrier is held only weakly or loosely, and a distortion that wasn't calculated might trap it. If it is counted, then by HSE06's own states, at +1, 0, −1, −2 and −3, the uncounted state at a charge of −3 misses being stable by 0.24 eV. The energy of so spread an electron depends on the cell. At its one k-point, the perfect crystal's lowest empty level lies 0.02 eV above the conduction-band bottom, and the electron gains up to 0.12 eV by exchange with itself.", "In the study in r²SCAN, the last electron at a charge of −2 is bound hardly more deeply, if at all, than one that traps itself in the perfect crystal, which gains 0.57 eV with its self-interaction avoided. So it may belong or pass to the host, and that charge may not be stable. HSE06 often makes so wide a gap too narrow, by a few tenths of an eV or, in the widest, by over 2 eV, so levels may lie further from one edge or both than is given, and one just inside the true gap may be missed."], "on DD-RSH-CAM": ["Our DFT code then relaxed the perfect cell and six of the defect's structures in DD-RSH-CAM, on the same lattice. The perfect cell's atoms moved by up to 0.01 Å, which gained 0.12 eV, and the defect's structures were given the same moves beforehand. The valence-band top and the gap of 8.00 eV are DD-RSH-CAM's by our DFT code for the crystal's own cell, whose atoms were relaxed likewise, but on a k-mesh and with its symmetry kept. That narrowed the gap by 0.01 eV. DD-RSH-CAM's share of exact exchange falls from 100% at short range to 26% at long range, which is the inverse of the crystal's electronic permittivity, and is half way between at 0.3 Å. Where a band edge is made of d levels whose shell isn't full, DD-RSH-CAM's gap can be far too wide: by 1 to 3 eV in the monoxides from MnO to NiO (Liu et al., 2020, J. Phys.: Condens. Matter 32, 015502). In our tests it is 0.7 eV too wide in TiO₂, whose shell is empty, and in LiCoO₂, whose cobalt has no moment, it is 6.5 eV where HSE06 gives 4.2.", "At each structure's end our DFT code searched for a lower electronic state, with the net spin free. The atoms were held in that search, so it can miss a state that is lower only once they have moved. For the states that count it found none more than 0.03 eV lower.", "With r²SCAN, VASP also relaxed the states that are stable or nearly so in a larger supercell, of 252 atoms whose images lie 14.5 Å apart, and corrected them likewise. That changed their energies by 0.00 eV at +1, −0.01 eV at 0, 0.00 eV at −1 and +0.02 eV at −2. DD-RSH-CAM wasn't run in that cell, and its energies at those charges are given the same changes. Any other charge takes the change of the nearest one that was repeated.", "As the Fermi level rises through the gap, the defect's charge goes from +1 to 0, then −1, then −2, then −3. (+1/0) lies 3.51 eV above the valence-band top and 4.48 eV below the conduction-band bottom. (0/−1) lies 4.52 eV above the valence-band top and 3.48 eV below the conduction-band bottom. (−1/−2) lies 7.25 eV above the valence-band top and 0.74 eV below the conduction-band bottom. (−2/−3) lies 7.59 eV above the valence-band top and 0.41 eV below the conduction-band bottom.", "That puts (+1/0) 2.89 eV, (0/−1) 2.10 eV and (−1/−2) 0.16 eV below HSE06's conduction-band bottom.", "At a charge of +1, it has 4 O at 1.67 Å, where Si had 4 O at 1.62 Å. At a charge of 0, with one unpaired electron and 90% of the atoms' spin on one V, it has 4 O at 1.75 Å, where Si had 4 O at 1.62 Å. At a charge of −1, with two unpaired electrons and 88% of the atoms' spin on one V, it has 4 O at 1.83 Å, where Si had 4 O at 1.62 Å. At a charge of −2, with three unpaired electrons and 86% of the atoms' spin on one V, it has 4 O at 1.92 Å, where Si had 4 O at 1.62 Å. At a charge of −3, with four unpaired electrons and 64% of the atoms' spin on one V, it has 4 O at 1.92 Å, where Si had 4 O at 1.62 Å.", "The defect's own relaxation in DD-RSH-CAM gained 0.08 eV at +1, 0.04 eV at 0, 0.01 eV at −1, 0.23 eV at −2 and 1.05 eV at −3.", "At a charge of +1 the defect can capture an electron from the conduction-band bottom, which frees 4.48 eV. The atoms then move, by 1.5 amu^½ Å in mass-weighted distance, and give 1.37 eV to phonons, so the emission peaks at 3.11 eV. Of that relaxation, 0.35 eV is the correction for the cell's size, mostly for the ions' polarisation beyond it. The motion and its forces are only those within the cell. By the forces that set off that motion, the phonons' mean energy is 107 meV, and so the Huang–Rhys factor is 13. That makes the band 0.90 eV wide at half its height in the cold, and 0.92 eV at 300 K. The two states' parabolas cross 1.8 eV up, which is the classical barrier to capture without light. Any error in DD-RSH-CAM's gap passes into these energies. Stiff modes rule the phonons' mean energy, so the Huang–Rhys factor is a lower bound. This isn't the light of a transition within V's own d or f shells, which wasn't calculated. This hybrid's light, as it's calculated here, wasn't checked against measurement.", "Where V has a partly filled d or f shell, its levels are less sure, since its starting structures and spins come from semilocal functionals, and a hybrid too can misplace such a shell.", "In the study in r²SCAN, the last electron at a charge of −2 and −3 is bound hardly more deeply, if at all, than one that traps itself in the perfect crystal, which gains 0.57 eV with its self-interaction avoided. So it may belong or pass to the host, and those charges may not be stable."]}, "run_times": ["HSE06 single point, with a search for lower states, in our DFT code, 2 runs (96 atoms): 385 to 997 s each on 8 vCPUs (AMD EPYC).", "HSE06 relaxation, with a search for lower states, in our DFT code, 8 runs (96 atoms): 219 to 3,993 s each on 8 vCPUs (AMD EPYC, Intel Xeon).", "HSE06 band edges of the host in our DFT code (12 atoms): 14 s on 16 vCPUs (AMD EPYC).", "HSE06 relaxation of the host's own cell in our DFT code (12 atoms): 37 s on 8 vCPUs (Intel Xeon).", "HSE06 band edges of the host in our DFT code (12 atoms): 145 s on 8 vCPUs (Intel Xeon).", "DD-RSH-CAM single point, with a search for lower states, in our DFT code, 2 runs (96 atoms): 680 to 2,304 s each on 8 vCPUs (AMD EPYC, Intel Xeon).", "DD-RSH-CAM relaxation, with a search for lower states, in our DFT code, 7 runs (96 atoms): 500 to 8,828 s each on 8 vCPUs (AMD EPYC, Intel Xeon).", "DD-RSH-CAM band edges of the host in our DFT code (12 atoms): 18 s on 16 vCPUs (AMD EPYC).", "DD-RSH-CAM relaxation of the host's own cell in our DFT code (12 atoms): 68 s on 8 vCPUs (AMD EPYC).", "DD-RSH-CAM band edges of the host in our DFT code (12 atoms): 216 s on 8 vCPUs (Intel Xeon).", "HSE06 single point of a reference in our DFT code, 2 runs (1 to 2 atoms): 11 to 21 s each on 8 vCPUs (AMD EPYC).", "r²SCAN single point, with a search for lower states, in our DFT code, 5 runs (96 atoms): 43 to 329 s each on 8 vCPUs (AMD EPYC, Intel Xeon).", "r²SCAN single point of a reference in our DFT code, 2 runs (1 to 2 atoms): 3 s each on 8 vCPUs (AMD EPYC).", "G₀W₀ of the host in our DFT code (12 atoms): 8 s on 16 vCPUs (AMD EPYC).", "G₀W₀ of a doped supercell in our DFT code (96 atoms): 175 s on 16 vCPUs (Intel Xeon)."]}